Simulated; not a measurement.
{"material": "amorphous Si₅₉H₃₄C₇ at 2.000 g/cm³", "nominal_atomic_percent": {"C": 7.0, "H": 34.0, "Si": 59.0}, "how_its_cells_were_made": "Learned potentials (NEPs) cooled 6 melts of about 129 atoms (starting temperature 2200 to 2400 K) at 5.1 to 21 K/ps, at the stated density. Of several coolings of each, the amorphous one of lowest energy was annealed by the learned potential PET-MAD. The amorphous ones were 6 from NEP89. VASP, in r²SCAN+rVV10 without spin, then relaxed each glass's atoms at 0 K. Springs hindered gas molecules from forming while it was hot. The density is an input. So fast a quench leaves far more dangling bonds than a real film has, and the composition may really crystallise or unmix.", "caution": "Some of these results are doubtful; see the notes after them.", "remarks": ["Some of these results are doubtful; see the notes after them."], "cell": "Number 1 of 6. One cell's values scatter about the glass's.", "atoms_in_the_cell": {"C": 9, "H": 44, "Si": 76}, "structure": {"method": "A learned potential's quench, last relaxed in r²SCAN+rVV10 by our DFT code.", "cubic_cell_side_angstrom": 12.383, "positions_angstrom": {"C": [[3.48, 5.84, 4.46], [5.35, 5.04, 8.51], [7.31, 2.23, 0.52], [6.58, 6.64, 1.56], [8.39, 4.11, 3.42], [2.93, 4.63, 11.2], [6.93, 6.43, 5.47], [4.74, 3.16, 5.99], [5.3, 6.07, 0.98]], "H": [[8.93, 3.24, 3.04], [8.23, 3.99, 4.49], [2.83, 6.55, 4.97], [6.5, 2.44, 1.22], [4.83, 7.8, 6.6], [6.65, 2.28, 4.18], [6.98, 5.55, 6.12], [6.26, 6.2, 4.64], [3.0, 6.33, 7.23], [9.73, 4.45, 0.97], [3.12, 5.62, 10.79], [5.66, 5.38, 9.5], [7.22, 2.54, 8.2], [9.53, 5.24, 5.81], [4.17, 5.43, 5.2], [4.41, 6.56, 1.39], [2.67, 8.08, 10.99], [5.53, 3.83, 5.66], [8.19, 2.79, 0.86], [2.9, 4.71, 12.29], [7.43, 4.2, 2.91], [4.07, 6.39, 3.72], [5.21, 5.0, 1.19], [4.42, 4.48, 8.62], [9.16, 7.39, 3.49], [7.44, 3.74, 10.12], [4.29, 2.68, 5.12], [7.43, 6.03, 1.24], [3.77, 3.98, 10.93], [6.1, 4.38, 8.09], [7.39, 5.81, 11.3], [9.69, 6.91, 0.77], [3.55, 3.85, 2.68], [3.98, 3.7, 6.54], [7.01, 2.58, 11.92], [6.57, 6.57, 2.65], [4.44, 7.23, 9.95], [5.18, 5.89, 7.86], [8.99, 5.01, 3.24], [4.46, 3.13, 1.09], [5.18, 2.4, 6.63], [11.15, 4.4, 4.63], [5.25, 6.19, 12.27], [7.93, 6.6, 5.08]], "Si": [[10.72, 2.06, 11.3], [9.75, 0.0, 11.85], [3.0, 9.69, 4.42], [4.22, 0.53, 2.9], [10.73, 9.24, 5.79], [1.23, 3.65, 8.25], [3.77, 1.83, 0.97], [2.22, 8.01, 1.05], [1.64, 5.8, 7.56], [2.28, 0.63, 4.25], [11.61, 3.19, 5.37], [5.09, 12.13, 8.07], [6.78, 9.94, 2.98], [10.44, 8.14, 3.73], [8.94, 6.33, 8.78], [10.64, 8.81, 11.06], [7.8, 12.02, 2.71], [0.59, 5.06, 2.38], [11.35, 12.26, 8.62], [5.25, 8.46, 9.75], [8.15, 1.4, 8.46], [9.27, 8.33, 0.49], [11.93, 5.35, 11.15], [12.31, 6.76, 3.84], [1.01, 11.99, 1.26], [0.56, 6.44, 0.54], [2.36, 1.59, 8.19], [4.5, 10.55, 2.81], [10.31, 1.95, 9.02], [10.33, 5.59, 7.02], [12.38, 6.62, 6.15], [12.05, 2.9, 2.3], [8.33, 10.14, 8.71], [11.53, 11.01, 4.58], [1.35, 8.71, 10.63], [6.25, 12.06, 5.97], [10.95, 6.95, 9.77], [8.91, 10.49, 6.48], [1.55, 8.38, 3.25], [7.28, 8.06, 8.59], [1.93, 0.1, 6.45], [4.18, 0.63, 11.42], [1.16, 2.7, 4.18], [6.15, 11.73, 11.51], [8.28, 4.89, 10.53], [5.71, 9.43, 11.86], [0.01, 8.68, 0.34], [7.01, 11.92, 9.35], [0.33, 8.86, 6.93], [10.14, 10.83, 10.06], [4.43, 1.67, 9.28], [6.24, 0.87, 3.98], [8.52, 0.42, 6.4], [2.54, 4.52, 3.52], [1.42, 1.89, 1.13], [0.65, 1.88, 11.34], [6.95, 9.87, 5.34], [10.3, 1.33, 5.15], [10.74, 9.52, 1.82], [2.68, 11.35, 12.12], [0.55, 7.5, 8.79], [10.05, 4.19, 11.93], [1.19, 10.98, 3.4], [11.06, 11.77, 1.27], [11.94, 0.04, 6.36], [3.91, 10.12, 8.53], [7.05, 8.44, 1.13], [2.38, 10.11, 6.66], [1.31, 3.95, 10.53], [11.35, 3.58, 7.68], [6.31, 7.92, 6.43], [3.82, 9.65, 0.76], [2.14, 10.75, 9.98], [10.07, 12.33, 3.29], [1.0, 0.35, 9.6], [7.69, 0.38, 0.5]]}}, "density": {"method": "It's an input.", "g_per_cm3": 2.0}, "pressure": {"method": "The static pressure at that density, in r²SCAN+rVV10 by our DFT code.", "known_error": "It was within 1.5 GPa of VASP's in 19 films. It depends on the quench, and isn't a prediction of a deposited film's stress.", "gpa": 2.3}, "thermal_conductivity": {"method": "Calculated by the harmonic theory of Allen and Feldman, in r²SCAN+rVV10 without spin, by our plane-wave PAW DFT code. That relaxed the cell's atoms again at its volume, to 0.003 eV/Å, and found its force constants by perturbation theory, at 500 eV and the k-point (¼, ¼, ¼). They were interpolated to 4×4×4 wavevectors. The long-ranged forces of the Born charges are left out in this cell, where the filled and empty levels at that k-point, which may be a defect's, lie within 0.5 eV, and the levels there are smeared by 0.05 eV. A mode's diffusivity sums its couplings to the others by the heat flux, and we gave that sum's delta function a Gaussian's standard deviation of 1.1 meV, which is four spacings of the lower half of the modes. The modes have Bose–Einstein statistics, and the structure is frozen at every temperature. Anharmonicity, the long free paths of sound waves, any electrons' heat and a film's interfaces are left out.", "known_error": "It failed its check, and can read far too low. For 17 films of silicon nitride, silicon and carbon at room temperature, it gave a median 0.7 of the measured value, and 0.4 to 1.0 for eight in ten. It told them apart no better than one constant does. Hydrogenated silicon came out at a third of the measured value, and a bulk diamond-like carbon at under a tenth. Three carbon films read 0.8 to 1.5 at room temperature, and 0.4 to 0.9 at 100 K.", "cautions": ["Some of these results are doubtful; see the notes after them."], "at_300_k_w_per_m_k": 0.515, "along_x_y_and_z_at_300_k_w_per_m_k": [0.476, 0.455, 0.616], "by_temperature_w_per_m_k": {"100 K": 0.333, "150 K": 0.419, "200 K": 0.468, "250 K": 0.497, "300 K": 0.515, "400 K": 0.536, "500 K": 0.547, "600 K": 0.553}, "notes_on_the_results": {"cautions": ["In this cell, halving or doubling the Gaussian changes the value at 100 K by 10%."]}}, "notes_on_the_results": {"caution": ["Some or all of this glass's cells have partly unmixed, into domains about as wide as a cell. So the values can depend on the cell's size, and needn't be a uniform glass's."], "remarks": ["The cells together hold free molecules, which a real film might lose: 2 C2H6, 16 CH4."]}, "run_times": ["r²SCAN+rVV10 relaxation, perturbation theory and Allen–Feldman sums in our DFT code (129 atoms): 1,674 s on 16 vCPUs (AMD EPYC)."]}